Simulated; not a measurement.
{"formula": "KAlVBr6", "space_group": "P-31c", "property": "refractive index and optical absorption", "method": {"name": "r²SCAN+U+rVV10 by independent particles, moved to HSE06's gap, without excitons, local fields, phonons or spin–orbit coupling", "program": "dft", "known_error": "We have no test on magnets, and in our tests on 54 other crystals with direct gaps over 1.2 eV, it missed the refractive index measured below the gap by 3% on average."}, "notes": ["In a magnet one shift for all transitions is crude, and those within an ion's own shell, which colour many such crystals, are missing.", "The onsets share the error of HSE06's gap. In our tests on 44 magnetic insulators of 3d metals, HSE06 missed the measured gap, mostly an edge of absorption, by 0.7 eV on average, and was usually too wide.", "The remaining notes are on the crystal's structure and ground state.", "In our tests on five chlorides and bromides, the gap in r²SCAN with a U was up to 1.5 eV too narrow.", "r²SCAN+U+rVV10 can choose the wrong magnetic order, or give one to a crystal that really has none."], "caution": "Some of these results are doubtful; see the notes after them.", "structure": {"cell": {"a": 6.659, "c": 14.184}, "sites": [["K", "2b", 0, 0, 0], ["Al", "2c", "1/3", "2/3", 0.25], ["V", "2d", "2/3", "1/3", 0.25], ["Br", "12i", 0.0141, 0.3724, 0.1475]], "relaxed_in": "r²SCAN+U+rVV10 (U = 1 eV on V)", "starting_structure": "a calculated one from the Alexandria database"}, "values": {"refractive_index_at_long_wavelengths": 1.83, "electronic_permittivity": 3.33, "refractive_index_at_589_nm": 1.87, "refractive_index_at_589_nm_by_polarisation": {"across c": 1.88, "along c": 1.83}, "birefringence_at_long_wavelengths": 0.041, "birefringence_at_589_nm": 0.05, "abbe_number": 29, "onset_of_direct_absorption_at_1_per_μm_eV": 3.85, "onset_above_band_gap_eV": 0.24, "onset_of_direct_absorption_at_10_per_μm_eV": 4.02, "direct_absorption_at_589_nm_per_μm": 0, "efficiency_of_an_ideal_solar_cell_0.5_μm_thick_by_direct_absorption_percent": 0.2}, "ground_state": {"method": "r²SCAN+U+rVV10", "program": "dft", "energy_above_hull_meV_per_atom": 69, "magnetic_order": "antiferromagnetic"}, "notes_on_the_results": {"notes": ["Every transition is moved up by 0.64 eV, which makes the least direct gap 3.64 eV, as in HSE06. The band gap in HSE06 is 3.61 eV, and without phonons nothing is absorbed between the two.", "The transition across r²SCAN+U+rVV10's least direct gap is forbidden or nearly so: its Kane energy 2|p|²/m is under 0.01 eV. The first transition at that point whose mean Kane energy is 1 eV or more lies 1.58 eV higher.", "Some polarisation reaches 1 per μm at 3.82 eV, and at 3.99 eV all of them do, a spread of 0.17 eV. By axis, it is first reached at 3.84 eV across c and 3.99 eV along c.", "Up to 11 eV, the mean ε₂, smoothed by 0.1 eV, has peaks of 0.69 at 4.0 eV, 2.1 at 5.7 eV, 3.2 at 6.9 eV and 6.6 at 8.5 eV.", "The order of its spins splits polarisations that the given structure makes alike, so the spread of the onsets is unsure, and the birefringence may owe something to that order."]}, "run_times": {"this_property": ["HSE06 single point with band energies (36 atoms, 6 k-points, bands at 7 k-points, spin-polarised): 72 s on 32 vCPUs (AMD EPYC).", "r²SCAN+U+rVV10 single point with independent-particle optics (36 atoms, 54 k-points, 344 bands, k·p interpolation between the k-points, spin-polarised): 4.0 min on 16 vCPUs (Intel Xeon).", "r²SCAN+U+rVV10 single point with independent-particle optics (36 atoms, 54 k-points, 1 k-point for the optics, 99 empty bands, spin-polarised): 79 s on 16 vCPUs (AMD EPYC).", "Together these used 2.1 vCPU-hours."]}}